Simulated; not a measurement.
{"formula": "Ba8As5Se", "space_group": "I-4", "property": "surface energy and work function", "of": {"face": "(1 0 0)", "termination": "half a plane of As, with 2 Ba at 0.71 Å beneath it as cut"}, "method": {"name": "r²SCAN+rVV10 on a slab", "program": "dft", "known_error": "In our r²SCAN tests, work functions were 0.2 eV too low on average and up to 0.7 (37 faces of 16 crystals), and five elements' mean surface energies within 21% of measurement; compounds' are untested."}, "notes": ["The surface stress is rough: in our test on one face of a metal, it went from 0.8 to 1.9 N/m with the mesh and the thickness.", "The cut leaves half of one plane on each side, and a face that ends in a whole plane can have very different values.", "The cut breaks 14.3 Ba–As (3.28 to 3.57 Å) and 2.0 Ba–Se (3.31 Å) bonds per nm², for the two new faces together.", "The slab is bare and stoichiometric. A learned potential (PET-OMat) chose its cut and starting positions, from which r²SCAN+rVV10 relaxed it. A reconstruction may have been missed, and no other thickness was tried."], "caution": "Some of these results are doubtful; see the notes after them.", "structure": {"cell": {"a": 9.918, "c": 9.891}, "sites": [["Ba", "8g", 0.0712, 0.1786, 0.3052], ["Ba", "8g", 0.0695, 0.3188, 0.9425], ["As", "2a", 0, 0, 0], ["As", "8g", 0.1265, 0.2486, 0.624], ["Se", "2c", 0, 0.5, 0.25]], "relaxed_in": "r²SCAN+rVV10", "starting_structure": "a guess, made by putting other elements into another crystal's structure, and relaxing or resizing it with learned potentials", "slab": {"atoms": 42, "thickness_A": 14.9, "surface_cell": {"a": 9.89, "b": 9.92, "gamma": 90.0}}}, "values": {"surface_energy_J_per_m2": 0.6, "work_function_eV": 1.87, "tensile_surface_stress_averaged_over_directions_N_per_m": 0.1, "outer_atoms_move_out_from_slab_middle_A": {"As": -1.7}}, "ground_state": {"method": "r²SCAN+rVV10", "program": "dft", "energy_above_hull_meV_per_atom": 0, "magnetic_order": "none"}, "notes_on_the_results": {"notes": ["Those differ slightly, which adds to the error of any difference between the runs, and can by itself fail a check.", "Relaxing forms new As–As bonds of 2.50 Å.", "It moves As atoms by up to 2.5 Å, so the values are of a face that has rearranged, and may no longer end as it was cut.", "The remaining notes are on the crystal's structure and ground state.", "The ground state's Fermi level lies about 0.2 eV below a gap of about 1.4 eV, with 1 hole between them for every 14 atoms."]}, "run_times": {"this_property": ["The learned potential PET-OMat, first guess at the structure, which DFT may not use (14 atoms): 7 s on 4 vCPUs (Intel Xeon).", "The learned potential PET-OMat, screening and relaxations of candidate slabs, 3 runs (at most 112 atoms): from 53 s (1 face) to 5.5 min (13 faces) on 16 vCPUs (AMD EPYC), summing to 7.5 min.", "r²SCAN+rVV10 relaxation in a fixed cell, 5 runs (cell with vacuum, 5 steps): from 69 s (28 atoms, 25 k-points) to 5.2 min (56 atoms, 15 k-points) on 16 vCPUs, summing to 14 min.", "r²SCAN+rVV10 single point (42 atoms, 36 k-points, cell with vacuum): 7.2 min on 16 vCPUs (Intel Xeon).", "r²SCAN+rVV10 single point, 9 runs: from 60 s (14 atoms, 490 k-points) to 8.2 min (56 atoms, 28 k-points, cell with vacuum) on 16 vCPUs, summing to 36 min.", "Together these used 17 vCPU-hours.", "These runs were for 5 cuts of its faces together."]}}